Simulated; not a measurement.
{"formula": "Sr2Au9Zn3", "space_group": "C222", "property": "relaxed structure and formation energy", "method": {"name": "r²SCAN", "program": "dft", "known_error": "On alloys and other crystals with few anions or none in our tests, it missed measured formation enthalpies by 0.05 eV per atom and volumes by 1.5% on average. Its competing phases and elements may have used any of our builds. Put on one zero, their energies agreed within 0.13 meV per atom in nine of ten, but about one magnetic run in fifty ended in another state."}, "notes": ["A learned potential took the relaxation's first steps, and DFT finished it. No distortion of lower symmetry was looked for, except any that an order of spins or orbitals brings, so the crystal may be unstable against one.", "The values with spin–orbit coupling rest on a further run, with no atom moved. All the others leave it out.", "The hull is built from a list of measured and predicted phases of these elements, in the same method. Most of those were relaxed by a learned potential and then loosely by DFT, which in a few left the potential's cell as it was.", "In our tests the cohesive energies of 22 transition metals missed by 0.4 eV per atom on average, and a compound carries its elements' errors in proportion.", "The states at the Fermi level are averaged over about 0.1 eV.", "A label such as Au1 counts that element's sites, in the structure's order.", "The formation energy is relative to fcc Sr (ferromagnetic in r²SCAN, unlike the real metal; the moments lower that metal by about 8 meV per Sr atom), fcc Au and hcp Zn.", "Our list of phases has no other structure of this formula, so none was compared."], "values": {"formation_energy_eV_per_atom": -0.47, "energy_above_hull_meV_per_atom": 16, "cohesive_energy_eV_per_atom": 3.24, "band_gap_eV": 0.0, "states_at_fermi_level_per_eV_per_atom": 0.25, "unenhanced_sommerfeld_coefficient_mJ_per_K2_per_mol_of_atoms": 0.58, "density_g_per_cm3": 13.14, "volume_Å3_per_atom": 19.36, "magnetic_order": "none", "formation_energy_with_spin_orbit_eV_per_atom": -0.469, "band_gap_with_spin_orbit_eV": 0.0, "states_at_fermi_level_with_spin_orbit_per_eV_per_atom": 0.27, "dimensions_of_bonding": 3, "is_polar": false, "nearest_neighbours_Å": {"Au–Zn": 2.66, "Zn–Zn": 2.66, "Au–Au": 2.79, "Sr–Au": 3.04}, "neighbours": {"Sr": "12 Au at 3.04 to 3.39 Å", "Au1": "2 Zn at 2.66 Å and 8 Au (4 at 2.93 and 4 at 2.98 Å)", "Au2": "4 Au (2 at 2.79 and 2 at 2.83 Å), 4 Zn at 2.90 Å and 3 Sr (1 at 3.04 and 2 at 3.39 Å)", "Au3": "6 Au (2 at 2.83 and 4 at 2.93 Å), 2 Zn at 2.93 Å and 3 Sr (1 at 3.07 and 2 at 3.23 Å)", "Au4": "5 Au at 2.79 to 2.98 Å, 3 Zn (1 at 2.80, 1 at 2.81 and 1 at 2.96 Å) and 3 Sr (1 at 3.06, 1 at 3.33 and 1 at 3.35 Å)", "Zn1": "10 Au (2 at 2.66, 4 at 2.93 and 4 at 2.96 Å)", "Zn2 and Zn3": "2 Zn at 2.66 Å and 8 Au at 2.80 to 2.90 Å"}, "shortest_distances_of_other_pairs_Å": {"Sr–Zn": 3.77}, "lowest_mixture_of_other_formulas": [{"formula": "Sr2Au6Zn3", "space_group": "R-3c", "share_of_atoms": 0.409, "formation_energy_eV_per_atom": -0.593, "structure_is_from": "the Materials Project"}, {"formula": "SrAu8Zn4", "space_group": "I4/mmm", "share_of_atoms": 0.334, "formation_energy_eV_per_atom": -0.359, "structure_is_from": "Alexandria"}, {"formula": "SrAu5", "space_group": "P6/mmm", "share_of_atoms": 0.257, "formation_energy_eV_per_atom": -0.482, "structure_is_from": "the Materials Project"}], "energy_above_that_mixture_meV_per_atom": 16}, "structure": {"cell": {"a": 5.327, "b": 10.14, "c": 10.035}, "sites": [["Sr", "4k", 0.25, 0.25, 0.2442], ["Au", "2a", 0, 0, 0], ["Au", "4k", 0.25, 0.25, 0.5476], ["Au", "4k", 0.25, 0.25, 0.9387], ["Au", "8l", 0.2471, 0.4482, 0.7407], ["Zn", "2b", 0, 0.5, 0], ["Zn", "2c", 0.5, 0, 0.5], ["Zn", "2d", 0, 0, 0.5]], "relaxed_in": "r²SCAN", "before_relaxation": {"source": "a calculated one, made by putting other elements into a structure from the Materials Project or the Crystallography Open Database and relaxing it with the learned potential PET-OMat", "space_group": "C222", "cell": {"a": 5.417, "b": 10.189, "c": 10.135}, "sites": [["Sr", "4k", 0.25, 0.25, 0.2451], ["Au", "2a", 0, 0, 0], ["Au", "4k", 0.25, 0.25, 0.5474], ["Au", "4k", 0.25, 0.25, 0.9398], ["Au", "8l", 0.2473, 0.4472, 0.7414], ["Zn", "2b", 0, 0.5, 0], ["Zn", "2c", 0.5, 0, 0.5], ["Zn", "2d", 0, 0, 0.5]]}}, "notes_on_the_results": {"notes": ["The relaxed crystal is itself among the listed phases, one built by analogy with a form of Ca₂Au₉Zn₃.", "No lower state came from starting with parallel spins."]}, "run_times": {"relaxation_and_ground_state": ["The learned potential PET-MAD, first guess at the structure, which DFT may not use (14 atoms): 12 s on 4 vCPUs (AMD EPYC).", "r²SCAN single point, 2 runs (14 atoms): 16 s (144 k-points, light settings) and 23 s (48 k-points, spin-polarised) on 4 vCPUs (AMD EPYC).", "r²SCAN single point, 3 runs (14 atoms): from 8 s (144 k-points, spin-polarised, light settings) to 16 s (320 k-points) on 16 vCPUs (AMD EPYC), summing to 36 s.", "r²SCAN relaxation (14 atoms, 144 k-points, 5 steps): 20 s on 16 vCPUs (AMD EPYC).", "r²SCAN single point with band energies (14 atoms, 180 k-points, bands at 160 k-points): 34 s on 16 vCPUs (AMD EPYC).", "r²SCAN single point with density of states (14 atoms, 81 k-points, 648-point k-mesh for the density of states): 26 s on 16 vCPUs (AMD EPYC).", "r²SCAN+SOC single point with density of states (14 atoms, 81 k-points, 648-point k-mesh for the density of states): 80 s on 16 vCPUs (AMD EPYC).", "Together these used 56 vCPU-minutes."]}}